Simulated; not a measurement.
{"formula": "Hf2CuN", "space_group": "Cmcm", "property": "orbital make-up of the electronic states", "method": {"name": "r²SCAN, with Löwdin's projections of the states", "program": "our DFT code", "known_error": "In our tests on 61 crystals, our DFT code and VASP agreed within 0.05 eV on a centre and 1 point on a share nine times in ten, but another choice of orbitals often changes a share by 10 to 60% of itself, and typically moves a centre by 0.1 eV, or by 0.3 for an early metal's d and 0.7 for a metal's p."}, "notes": ["Our DFT code projects the states on free atoms' orbitals, made orthogonal by Löwdin's method, and our own script averages over energy, so counts and shares are approximate.", "A shell's centre is the mean energy of the middle 80% of its filled states, over all its element's atoms, and its marks are the means around their 10% and 90% points. Its count includes its share of the bonds, so a formally empty shell has one too.", "What a shell has below the lowest energy that is counted, as in the 2s bands of N, O and F, is left out, so its count can be short.", "Energies are from the Fermi level, and states are counted down to −12 eV. A shell may have gaps between its marks, so its centre is a mean and needn't be a level. Weight in a distant band can pull a mark far out, and the centre too.", "Densities of states are of both spins, and are converged to about 5%, except beside narrow peaks and in dips. Those at the Fermi level are averaged over about 0.1 eV, so beside a steep edge they take in its tail.", "The rest of the states lies in shells that aren't named, such as most elements' outer s, or in no orbital, as between the atoms. Most metals' empty p shells aren't projected on, so their neighbours' counts and shares take in part of that weight.", "These states are calculated without spin–orbit coupling, which would split Hf 5d."], "structure": {"cell": {"a": 3.196, "b": 16.365, "c": 4.397}, "sites": [["Hf", "4c", 0, 0.0995, 0.25], ["Hf", "4c", 0, 0.292, 0.25], ["Cu", "4c", 0, 0.46, 0.25], ["N", "4c", 0, 0.6962, 0.25]], "relaxed_in": "r²SCAN", "starting_structure": "a calculated one from the Alexandria database"}, "values": {"filled_shells": {"Hf 5d": {"electrons_per_atom": 2.8, "centre_eV": -2.92, "lower_mark_eV": -6.4, "upper_mark_eV": -0.5}, "Cu 3d": {"electrons_per_atom": 9.6, "centre_eV": -3.39, "lower_mark_eV": -4.1, "upper_mark_eV": -2.6}, "N 2p": {"electrons_per_atom": 4.0, "centre_eV": -5.64, "lower_mark_eV": -7.1, "upper_mark_eV": -3.8}}, "states_at_the_fermi_level_per_eV_per_atom": 0.35, "mean_states_per_eV_per_atom_in_ranges_from_the_fermi_level": {"−1.5 to 0 eV": 0.51, "−0.3 to 0 eV": 0.37, "0 to 0.3 eV": 0.38, "0 to 1.5 eV": 0.43}, "shares_at_the_fermi_level_percent": {"Hf 5d": 71, "N 2p": 5, "Cu 3d": 5, "the rest": 19}, "states_at_the_fermi_level_per_eV_per_atom_of_its_element": {"Hf 5d": 0.5, "Cu 3d": 0.07, "N 2p": 0.071}}, "ground_state": {"method": "r²SCAN", "program": "our DFT code", "energy_above_hull_meV_per_atom": 44, "magnetic_order": "none"}, "notes_on_the_results": {"notes": ["Within 1.5 eV of the Fermi level the density of states, per eV and atom and averaged over about 0.1 eV, is highest (0.70) at −1.25 eV. It stays above half of that from −1.88 to −0.08 eV, which reaches beyond those 1.5 eV. Within 1.5 eV of the Fermi level it is lowest (0.31) at +0.60 eV."]}, "run_times": {"this_property": ["Our DFT code, r²SCAN single point with density of states (8 atoms, 968 k-points, 6,615-point k-mesh for the density of states): 39 s on 16 vCPUs (AMD EPYC)."]}}